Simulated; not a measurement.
{"material": "PtSSe on BiTeCl", "family": "stacked monolayers of unlike semiconductors", "design": {"first": "BiTeCl", "second": "PtSSe"}, "what": "The band offsets of one monolayer on another. The barrier for an electron is the second sheet's conduction edge less the first's, and for a hole the first's valence edge less the second's. Where a sheet's two faces are of different elements, the one named last faces the other sheet. A polar sheet's free structure may be given either way up. No sheet's stability was tested. Structures are Cartesian, in Å.", "method": "The programs are VASP 6.6.1 (our patched build r9) and our DFT code, both without spin polarisation. Each free sheet is relaxed in r²SCAN+rVV10 in VASP, within its structure type, after a rough relaxation in PBEsol. Its band edges against the vacuum are from HSE06 in VASP, plus a shift by spin–orbit coupling. Its r²SCAN edges, which are given for comparison, are also VASP's, without the coupling. For BiTeCl, the spin–orbit shift is the difference between HSE06's bands with and without the coupling, in our DFT code. That sheet's bands are then interpolated onto a finer k-mesh, with the help of r²SCAN's bands with the coupling, also from our DFT code. The rise in the vacuum level across BiTeCl is from HSE06 in VASP, plus what the coupling adds to it in our DFT code's HSE06. For PtSSe, the spin–orbit shift is from r²SCAN in VASP. The rise in the vacuum level across PtSSe is from HSE06 in VASP, without the coupling. A slightly strained common cell gives the spacing, the binding and the dipole that joining makes, which is added to the offsets. The stack is relaxed in r²SCAN+rVV10 in VASP, with no dipole correction. Its binding and dipole are from single points in r²SCAN+rVV10 in our DFT code, with a dipole correction and without spin–orbit coupling. The common cell stands for a twisted or incommensurate stack, on which the spacing and binding depend. The sheets' mixing of states and screening of each other are left out, as are excitons, and an alloy is one ordered cell. The check against measurements used only VASP, with spin–orbit shifts from r²SCAN, so the steps in our DFT code are untested against measurement.", "check_against_measurements": {"summary": "No barrier for electrons was scored against a measurement in this family. Five between dichalcogenides of Mo, W or Pt were missed by 0.07 eV on average (Baranowski 2017, Li 2021, Catanzaro 2023, Zhao 2024, Zhang 2025). The one that was found for another sheet, from MoS₂ into BN, is converted from two measurements for holes that disagree (Xing 2020, Huberich 2026), and the calculation is 1.3 eV under their mean. The barrier for holes failed its check, mostly through doubtful measurements that it missed by up to 2.8 eV, as from WSe₂ into SnS₂ (Zribi 2019). It was 0.4 to 0.5 eV too small into BN from three dichalcogenides (Ulstrup 2019, Sushko 2020, Magorrian 2022), and 0.4 too large from MoSe₂ into PbI₂ (Xiao 2020). From WS₂ into GaS it is 0.97 eV, against 0.58 for stoichiometric GaS and 0.92 for a sulphur-poor film (Lu 2021). The least change below is a guess from those misses. No binding energy was checked.", "properties": {"barrier for electrons": {"bar": "unchecked", "least_change_taken_as_resolved": "0.6 eV"}}, "failed": {"barrier for holes": "an error in a change of 1.12 eV, against a bar of 0.35 and 1.07 for predicting no change, mostly through three doubtful measurements among nine"}}, "first": {"name": "BiTeCl", "formula": "BiTeCl", "structure_type": "octahedra, like CdI₂", "edges_against_the_facing_vacuum_eV": {"r2SCAN": {"valence": -7.133, "conduction": -4.96}, "HSE06": {"valence": -7.416, "conduction": -4.944}, "HSE06_with_spin_orbit_shift": {"valence": -7.183, "conduction": -5.846}}, "edges_in_this_cell's_zone": ["Γ", "Γ"], "gap_eV": 1.337, "least_direct_gap_eV": 1.337, "vacuum_rise_from_far_to_facing_side_eV": 1.3, "before_relaxing": {"symbols": ["Cl", "Bi", "Te"], "cell": [[3.7752, 0.0, 0.0], [-1.8876, 3.269419, 0.0], [0.0, 0.0, 17.550974]], "positions": [[0.0, 2.179613, 7.0], [0.0, 0.0, 8.489593], [1.8876, 1.089806, 10.550974]]}, "relaxed": {"symbols": ["Cl", "Bi", "Te"], "cell": [[4.247868, 0.0, 0.0], [-2.123934, 3.678762, 0.0], [0.0, 0.0, 17.38931]], "positions": [[-0.0, 2.452508, 7.0], [-0.0, 0.0, 8.623537], [2.123934, 1.226254, 10.38931]]}}, "second": {"name": "PtSSe", "formula": "PtSeS", "structure_type": "octahedra, like CdI₂", "edges_against_the_facing_vacuum_eV": {"r2SCAN": {"valence": -5.9, "conduction": -4.115}, "HSE06": {"valence": -6.179, "conduction": -3.911}, "HSE06_with_spin_orbit_shift": {"valence": -6.042, "conduction": -3.931}}, "edges_in_this_cell's_zone": ["Γ", "0.45 Å⁻¹ from Γ"], "gap_eV": 2.111, "least_direct_gap_eV": 2.29, "vacuum_rise_from_far_to_facing_side_eV": -0.744, "before_relaxing": {"symbols": ["S", "Pt", "Se"], "cell": [[3.4463, 0.0, 0.0], [-1.72315, 2.984583, 0.0], [0.0, 0.0, 16.970596]], "positions": [[-0.0, 1.989722, 7.0], [0.0, 0.0, 8.359818], [1.72315, 0.994861, 9.970596]]}, "relaxed": {"symbols": ["S", "Pt", "Se"], "cell": [[3.606292, 0.0, 0.0], [-1.803146, 3.12314, 0.0], [0.0, 0.0, 16.576884]], "positions": [[-0.0, 2.082093, 7.0], [-0.0, 0.0, 8.224162], [1.803146, 1.041047, 9.576884]]}}, "alignment": "type II, with electrons in BiTeCl and holes in PtSSe, 0.20 eV apart", "barriers_from_first_into_second_eV": {"electron": 1.908, "hole": -1.133}, "stack": {"principal_strains": [[-0.0098, -0.0098], [0.0101, 0.0101]], "spacing_A": 3.38, "rigid_binding_meV_per_A2": 10.9, "rise_of_second_sheet_by_the_dipole_eV": -0.008, "before_relaxing": {"symbols": ["Cl", "Bi", "Te", "Cl", "Bi", "Te", "Cl", "Bi", "Te", "S", "Pt", "Se", "S", "Pt", "Se", "S", "Pt", "Se", "S", "Pt", "Se"], "cell": [[7.285414, 0.0, 0.0], [-3.642707, 6.309354, 0.0], [0.0, 0.0, 23.242194]], "positions": [[2.428472, 4.206236, 10.38931], [0.0, 4.206236, 8.765773], [1.214236, 2.103118, 7.0], [2.428471, 0.0, 10.38931], [0.0, 0.0, 8.765773], [-2.428471, 4.206236, 7.0], [-1.214236, 2.103118, 10.38931], [3.642707, 2.103118, 8.765773], [4.856943, 0.0, 7.0], [0.31, 2.273118, 16.242194], [-1.511353, 3.324677, 15.018032], [5.774061, 1.221559, 13.66531], [3.952707, 2.273118, 16.242194], [2.131354, 3.324677, 15.018032], [2.131354, 1.221559, 13.66531], [-1.511353, 5.427795, 16.242194], [0.31, 0.17, 15.018032], [3.952708, 4.376236, 13.66531], [2.131354, 5.427795, 16.242194], [3.952707, 0.17, 15.018032], [0.310001, 4.376236, 13.66531]]}, "relaxed": {"symbols": ["Cl", "Bi", "Te", "Cl", "Bi", "Te", "Cl", "Bi", "Te", "S", "Pt", "Se", "S", "Pt", "Se", "S", "Pt", "Se", "S", "Pt", "Se"], "cell": [[7.285414, 0.0, 0.0], [-3.642707, 6.309354, 0.0], [0.0, 0.0, 23.34799]], "positions": [[2.420991, 4.205597, 10.439074], [0.000886, 4.206996, 8.789237], [1.215701, 2.101463, 7.000039], [2.432151, -0.013527, 10.433816], [0.001078, -0.00074, 8.780709], [-2.429755, 4.206726, 7.000206], [6.077553, 2.119081, 10.423709], [3.642605, 2.104404, 8.781529], [4.859085, 0.002744, 7.0], [0.311925, 2.273632, 16.347293], [-1.511284, 3.322926, 15.14134], [5.77007, 1.213594, 13.819056], [3.951993, 2.273034, 16.34716], [2.131214, 3.326784, 15.140788], [2.129189, 1.229391, 13.814131], [-1.512088, 5.424572, 16.347799], [0.310335, 0.169136, 15.143303], [3.957582, 4.375676, 13.810069], [2.130909, 5.429279, 16.34799], [3.949754, 0.168584, 15.142866], [0.307183, 4.375481, 13.806046]]}}, "run_times": ["HSE06 bands of a free sheet in our DFT code, on 12×12 k-points (3 atoms): 20 s on 16 vCPUs (Intel Xeon).", "HSE06 bands of a free sheet with spin–orbit coupling in our DFT code, on 12×12 k-points (3 atoms): 348 s on 16 vCPUs (Intel Xeon).", "r²SCAN bands of a free sheet with spin–orbit coupling in our DFT code, on 24×24 k-points (3 atoms): 67 s on 16 vCPUs (AMD EPYC).", "single point in r²SCAN+rVV10, in our DFT code, 3 runs (9 to 21 atoms): 12 to 27 s each on 8 vCPUs (AMD EPYC, Intel Xeon)."]}